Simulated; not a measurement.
{"formula": "Nb6RhPd", "space_group": "Pm-3", "property": "relaxed structure and formation energy", "method": {"name": "r²SCAN", "program": "dft", "known_error": "On alloys and other crystals with few anions or none in our tests, it missed measured formation enthalpies by 0.05 eV per atom and volumes by 1.5% on average. Its competing phases and elements may have used any of our builds. Put on one zero, their energies agreed within 0.13 meV per atom in nine of ten, but about one magnetic run in fifty ended in another state."}, "notes": ["A learned potential took the relaxation's first steps, and DFT finished it. No distortion of lower symmetry was looked for, except any that an order of spins or orbitals brings, so the crystal may be unstable against one.", "The hull is built from a list of measured and predicted phases of these elements, in the same method. Most of those were relaxed by a learned potential and then loosely by DFT, which in a few left the potential's cell as it was.", "In our tests the cohesive energies of 22 transition metals missed by 0.4 eV per atom on average, and a compound carries its elements' errors in proportion.", "The states at the Fermi level are averaged over about 0.1 eV.", "The formation energy is relative to bcc Nb, fcc Rh and fcc Pd (ferromagnetic in r²SCAN, unlike the real metal; the moments lower that metal by about 10 meV per Pd atom).", "Our list of phases has no other structure of this formula, so none was compared.", "The relaxed crystal is itself among the listed phases, one from the Materials Project."], "structure": {"cell": {"a": 5.16}, "sites": [["Nb", "6f", 0.2482, 0, 0.5], ["Rh", "1a", 0, 0, 0], ["Pd", "1b", 0.5, 0.5, 0.5]], "relaxed_in": "r²SCAN", "before_relaxation": {"source": "a calculated one from the Materials Project", "space_group": "Pm-3", "cell": {"a": 5.189}, "sites": [["Nb", "6f", 0.248, 0, 0.5], ["Rh", "1a", 0, 0, 0], ["Pd", "1b", 0.5, 0.5, 0.5]]}}, "values": {"formation_energy_eV_per_atom": -0.239, "energy_above_hull_meV_per_atom": 14, "cohesive_energy_eV_per_atom": 6.26, "band_gap_eV": 0.0, "states_at_fermi_level_per_eV_per_atom": 0.82, "unenhanced_sommerfeld_coefficient_mJ_per_K2_per_mol_of_atoms": 1.93, "density_g_per_cm3": 9.27, "volume_Å3_per_atom": 17.17, "magnetic_order": "none", "dimensions_of_bonding": 3, "is_polar": false, "nearest_neighbours_Å": {"Nb–Nb": 2.56, "Nb–Rh": 2.88, "Nb–Pd": 2.89}, "neighbours": {"Nb": "10 Nb (1 at 2.56, 1 at 2.60 and 8 at 3.16 Å), 2 Rh at 2.88 Å and 2 Pd at 2.89 Å", "Rh": "12 Nb at 2.88 Å [icosahedron]", "Pd": "12 Nb at 2.89 Å [icosahedron]"}, "lowest_mixture_of_other_formulas": [{"formula": "Nb3Rh", "space_group": "Pm-3n", "share_of_atoms": 0.4, "formation_energy_eV_per_atom": -0.315, "structure_is_from": "the Materials Project"}, {"formula": "Nb2Pd", "space_group": "Fmmm", "share_of_atoms": 0.375, "formation_energy_eV_per_atom": -0.244, "structure_is_from": "the Materials Project"}, {"formula": "Nb8Rh", "space_group": "I4/mmm", "share_of_atoms": 0.225, "formation_energy_eV_per_atom": -0.157, "structure_is_from": "OQMD"}], "energy_above_that_mixture_meV_per_atom": 14}, "notes_on_the_results": {"notes": ["No lower state came from starting with parallel spins."]}, "run_times": {"relaxation_and_ground_state": ["The learned potential PET-MAD, first guess at the structure, which DFT may not use (8 atoms): 9 s on 4 vCPUs (AMD EPYC).", "r²SCAN single point, 5 runs (8 atoms): from 6 s (250 k-points, light settings) to 12 s (686 k-points) on 4 vCPUs (AMD EPYC), summing to 45 s.", "r²SCAN relaxation (8 atoms, 250 k-points, 4 steps): 11 s on 4 vCPUs (AMD EPYC).", "r²SCAN single point with band energies (8 atoms, 432 k-points, bands at 100 k-points): 19 s on 4 vCPUs (AMD EPYC).", "Together these used 5.6 vCPU-minutes."]}}